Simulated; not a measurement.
{"material": "amorphous C₆₁B₂₅H₁₄ at 2.478 g/cm³", "nominal_atomic_percent": {"B": 25.0, "C": 61.0, "H": 14.0}, "how_its_cells_were_made": "Learned potentials (NEPs) cooled 6 melts of about 110 atoms (starting temperature 4000 K) at 35 to 140 K/ps, at the stated density. Of several coolings of each, the amorphous one of lowest energy was annealed by the learned potential PET-MAD. The amorphous ones were 5 from NEP89. VASP, in r²SCAN+rVV10 without spin, then relaxed each glass's atoms at 0 K. Springs hindered gas molecules from forming while it was hot. The density is an input. So fast a quench leaves far more dangling bonds than a real film has, and the composition may really crystallise or unmix.", "remarks": ["Some of these results are doubtful; see the notes after them."], "cell": "Number 2 of 5. One cell's values scatter about the glass's.", "atoms_in_the_cell": {"B": 28, "C": 68, "H": 16}, "structure": {"method": "A learned potential's quench, last relaxed in r²SCAN+rVV10 by our DFT code.", "cubic_cell_side_angstrom": 9.13, "positions_angstrom": {"B": [[5.13, 5.58, 5.85], [3.48, 6.48, 3.35], [8.38, 4.26, 9.02], [7.46, 2.81, 2.95], [3.8, 5.7, 0.3], [6.09, 4.76, 3.68], [7.02, 1.91, 7.84], [0.6, 9.1, 2.93], [9.1, 2.98, 6.66], [7.52, 1.06, 1.11], [1.28, 4.57, 5.02], [8.6, 4.59, 3.12], [1.23, 0.67, 7.63], [5.41, 2.18, 3.39], [3.67, 3.53, 5.14], [2.72, 1.45, 0.65], [1.37, 6.33, 0.35], [5.32, 4.87, 2.26], [5.91, 0.68, 0.35], [3.08, 0.54, 3.72], [3.64, 4.54, 7.54], [7.56, 2.34, 4.65], [6.38, 3.37, 1.03], [7.94, 5.85, 0.86], [2.37, 6.84, 5.39], [1.89, 0.96, 5.43], [5.17, 0.01, 8.1], [6.48, 8.63, 3.01]], "C": [[2.13, 5.45, 5.95], [3.92, 4.83, 1.53], [3.55, 3.48, 1.31], [3.09, 2.84, 2.49], [1.53, 1.14, 3.32], [6.41, 0.35, 1.78], [0.18, 6.02, 7.58], [7.56, 8.93, 3.97], [2.12, 3.38, 4.56], [3.16, 3.75, 3.57], [9.0, 0.36, 8.34], [6.9, 6.4, 7.52], [5.16, 2.63, 4.92], [8.83, 0.28, 0.62], [3.69, 4.87, 6.02], [4.16, 2.03, 5.72], [6.69, 2.06, 0.19], [8.83, 3.31, 2.32], [4.08, 8.96, 2.77], [0.0, 5.79, 9.07], [4.58, 7.31, 7.88], [6.42, 3.24, 5.51], [6.38, 6.0, 2.76], [1.0, 6.38, 3.22], [8.82, 8.26, 4.02], [7.28, 0.65, 5.07], [4.46, 7.53, 3.04], [9.0, 2.83, 5.1], [5.17, 8.29, 6.8], [6.37, 5.86, 8.85], [7.96, 0.7, 7.42], [7.9, 5.95, 2.48], [3.05, 7.29, 7.85], [1.25, 2.13, 4.58], [0.07, 3.33, 0.86], [2.35, 1.71, 2.23], [4.03, 2.06, 7.17], [3.44, 0.83, 5.24], [1.54, 5.34, 7.33], [1.6, 7.77, 0.72], [3.78, 0.71, 7.61], [5.32, 0.72, 2.79], [1.38, 8.87, 6.22], [6.71, 3.18, 7.0], [7.82, 5.31, 5.41], [5.56, 6.83, 6.72], [5.05, 6.6, 9.12], [0.04, 8.41, 5.62], [2.48, 8.23, 8.89], [8.06, 3.97, 7.39], [2.63, 0.47, 8.6], [2.65, 7.92, 6.44], [8.02, 5.44, 6.9], [6.38, 4.74, 5.18], [5.8, 7.27, 2.99], [3.77, 5.02, 3.04], [3.85, 3.13, 8.05], [0.62, 8.71, 1.39], [8.13, 0.25, 6.13], [1.15, 2.28, 7.38], [6.85, 4.66, 0.29], [6.04, 3.4, 2.58], [3.78, 8.92, 6.31], [8.89, 6.9, 3.22], [2.14, 7.0, 3.88], [3.48, 2.71, 0.22], [8.89, 4.44, 4.68], [2.61, 5.9, 8.32]], "H": [[1.39, 4.3, 7.62], [0.44, 2.75, 2.85], [6.22, 0.73, 5.32], [2.01, 2.59, 6.79], [5.2, 7.24, 0.86], [2.14, 8.07, 3.65], [0.13, 2.31, 0.53], [0.3, 7.09, 7.42], [1.34, 2.72, 8.35], [5.92, 3.72, 7.52], [1.2, 5.49, 2.61], [7.83, 6.29, 4.93], [3.67, 8.92, 1.75], [8.88, 7.42, 5.97], [7.4, 7.36, 7.71], [1.1, 3.69, 0.83]]}}, "density": {"method": "It's an input.", "g_per_cm3": 2.48}, "pressure": {"method": "The static pressure at that density, in r²SCAN+rVV10 by our DFT code.", "known_error": "It was within 1.5 GPa of VASP's in 19 films. It depends on the quench, and isn't a prediction of a deposited film's stress.", "gpa": 7.7}, "thermal_conductivity": {"method": "Calculated by the harmonic theory of Allen and Feldman, in r²SCAN+rVV10 without spin, by our plane-wave PAW DFT code. That relaxed the cell's atoms again at its volume, to 0.003 eV/Å, and found its force constants by perturbation theory, at 500 eV and the k-point (¼, ¼, ¼). They were interpolated to 4×4×4 wavevectors, with the long-ranged forces of the Born charges. A mode's diffusivity sums its couplings to the others by the heat flux, and we gave that sum's delta function a Gaussian's standard deviation of 2.5 meV, which is four spacings of the lower half of the modes. The modes have Bose–Einstein statistics, and the structure is frozen at every temperature. Anharmonicity, the long free paths of sound waves, any electrons' heat and a film's interfaces are left out.", "known_error": "It failed its check, and can read far too low. For 17 films of silicon nitride, silicon and carbon at room temperature, it gave a median 0.7 of the measured value, and 0.4 to 1.0 for eight in ten. It told them apart no better than one constant does. Hydrogenated silicon came out at a third of the measured value, and a bulk diamond-like carbon at under a tenth. Three carbon films read 0.8 to 1.5 at room temperature, and 0.4 to 0.9 at 100 K.", "cautions": ["Some of these results are doubtful; see the notes after them."], "at_300_k_w_per_m_k": 1.6, "along_x_y_and_z_at_300_k_w_per_m_k": [1.52, 1.54, 1.74], "by_temperature_w_per_m_k": {"100 K": 0.409, "150 K": 0.749, "200 K": 1.08, "250 K": 1.36, "300 K": 1.6, "400 K": 1.94, "500 K": 2.16, "600 K": 2.3}, "notes_on_the_results": {"cautions": ["In this cell, halving or doubling the Gaussian changes the value at 100 K by 22%."]}}, "dielectric_response": {"method": "Perturbation theory in r²SCAN+rVV10 by our DFT code, on a shifted 2×2×2 mesh, with the ions' part from the harmonic modes at Γ. One soft mode can dominate that part in a cell.", "known_error": "These weren't checked against measurements, and defect levels in a quenched cell's gap can inflate them. In 16 cells the electronic constant was a median 7% above that of a method in VASP, and the static one 11%.", "electronic_dielectric_constant": 10.0, "static_dielectric_constant": 12.7, "mean_born_charges_e": {"B": 1.19, "C": -0.49, "H": 0.02}}, "notes_on_the_results": {"remarks": ["1 of the 6 melts ended with crystallites or stacked layers, and is left out."]}, "run_times": ["r²SCAN+rVV10 relaxation, perturbation theory with a field and Allen–Feldman sums in our DFT code (112 atoms): 438 s on 16 vCPUs (AMD EPYC)."]}